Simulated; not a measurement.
{"formula": "Rb3SmEr2S6", "space_group": "C2/m", "property": "Bader charges", "method": {"name": "r²SCAN+rVV10, with Bader's analysis of the density", "program": "our DFT code", "known_error": "In our tests on ten compounds of lanthanides with 4f in the core, our DFT code's charge on the lanthanide was 0.03 to 0.08 e higher than VASP's, and no other element's differed by more."}, "notes": ["A Bader charge is not an oxidation state: in a salt it's usually smaller, and in an alloy it also counts how the atoms share the space.", "Our own script averages the atoms' charges, and gives any maximum of the density on a bond between two like atoms of a non-metal or metalloid to those atoms.", "The remaining notes are on the crystal's structure and ground state.", "Sm and Er are calculated as trivalent, with their 4f electrons held in the core, so those moments and levels are left out. Their PAW files are pslibrary's, regenerated with an added f projector that was set by agreement with VASP.", "Sm's empty 4f level may really lie below the conduction band, and narrow the gap.", "The gap in r²SCAN+rVV10 is usually too narrow, unless a real 4f level lies inside it."], "structure": {"cell": {"a": 7.002, "b": 12.127, "c": 7.961, "beta": 107.06}, "sites": [["Rb", "2a", 0, 0, 0], ["Rb", "4g", 0, 0.3349, 0], ["Sm", "2d", 0, 0.5, 0.5], ["Er", "4h", 0, 0.1668, 0.5], ["S", "4i", 0.2234, 0, 0.6934], ["S", "8j", 0.2353, 0.3294, 0.694]], "relaxed_in": "r²SCAN+rVV10", "starting_structure": "a calculated one from the Alexandria database"}, "values": {"mean_charges_e": {"Rb": 0.8, "Sm": 1.96, "Er": 1.98, "S": -1.38}, "mean_basin_volumes_Å3": {"Rb": 27.0, "Sm": 17.8, "Er": 15.0, "S": 32.4}}, "ground_state": {"method": "r²SCAN+rVV10", "program": "our DFT code", "energy_above_hull_meV_per_atom": 3, "magnetic_order_without_4f_moments": "none"}, "run_times": {"this_property": ["Our DFT code, r²SCAN+rVV10 single point with Bader charges (12 atoms, 135 k-points): 9 s on 16 vCPUs (Intel Xeon)."]}}